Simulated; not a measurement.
{"property": "core-level binding energies and their shifts (XPS)", "surface": "α-cristobalite SiO₂(101) with 4.9 single silanols per nm²", "species": "What this step leaves on the surface.", "step": "Co-reactant's ligand exchange, on α-cristobalite SiO₂(101) with 4.9 single silanols per nm²: first Hf(NEtMe)₄ binds at O–H and loses NEtMe as HNEtMe; and in this step H₂O replaces the grafted group's NEtMe with OH, releasing HNEtMe", "equation": "O–Hf(NEtMe)₃* + H₂O → O–Hf(NEtMe)₂(OH)* + HNEtMe", "notation": "A star marks what is bound to the surface. The atoms before a grafted atom count the surface's hydrogens that its ligands have taken, and it may be bonded to more. NEtMe is ethylmethylamido.", "molecules": ["Hf(NEtMe)₄, tetrakis(ethylmethylamido)hafnium (TEMAH)", "H₂O, water", "HNEtMe, ethylmethylamine"], "structure_from": "r²SCAN+rVV10 in our DFT code relaxed it, after a search with a learned potential. Nothing here shows that the step occurs, and the product may have lower forms.", "series": ["Core levels after a step on several surfaces: first Hf(NEtMe)₄ binds at X–H and loses NEtMe as HNEtMe; and in this step H₂O replaces the grafted group's NEtMe with OH, releasing HNEtMe, changing the surface", "Core levels after a step on α-cristobalite SiO₂(101) with 4.9 single silanols per nm²: first M(NEtMe)₄ binds at O–H and loses NEtMe as HNEtMe; and in this step H₂O replaces the grafted group's NEtMe with OH, releasing HNEtMe, changing the central atom M", "Core levels after a step on α-cristobalite SiO₂(101) with 4.9 single silanols per nm²: first HfL₄ binds at O–H and loses L as HL; and in this step H₂O replaces the grafted group's L with OH, releasing HL, changing the ligand L", "Core levels after a step on α-cristobalite SiO₂(101) with 4.9 single silanols per nm²: first Hf(NEtMe)₄ binds at O–H and loses NEtMe as HNEtMe; and in this step HY replaces the grafted group's NEtMe with Y, releasing HNEtMe, changing the molecule HY", "Core levels after a step on α-cristobalite SiO₂(101) with 4.9 single silanols per nm²: H₂O replaces one NEtMe of grafted Hf(NEtMe)₄ after another, changing the number of ligands already replaced"], "slab": "The slab was cut from the bulk crystal, with two sheets of tetrahedra. Its lowest layers are held at the bulk's places, and their cut bonds are capped with H. Its top was annealed with the learned potential PET-MAD-S 1.6, and r²SCAN+rVV10 then chose among several forms. Here its cell has 65 O, 32 Si, 32 H, Hf, 6 C and 2 N in all, on 1.63 nm², which makes 0.61 of the added species per nm².", "definition": "A binding energy is the energy that takes one electron out of that atom's core shell, with the other electrons relaxed and the nuclei held, as in the main line of an X-ray photoelectron spectrum (XPS). It counts from the clean face's vacuum level, with the substrate's own lines held where they are on the clean face, as spectra are aligned in practice. A measured spectrum counts from the sample's Fermi level, and so lies several eV lower, so it's the distances between the lines here, the substrate's included, that compare with one. A shift is this line less the other, so that a positive one is a higher binding energy. Its initial-state part is the change in the depth of the shell's Kohn–Sham level without a hole, and its final-state part is the rest, which is negative where the hole is better screened. Satellites, multiplets and vibrations are left out.", "method": "Plane-wave PAW DFT in VASP 6.6.1, in r²SCAN, HSE06 and PBEsol, all on that one structure, with a cutoff of 450 eV, real-space projectors, Gaussian smearing of 0.05 eV, the Γ point, and the Coulomb kernel cut off across the vacuum. The PAW files are O, Si_GW, H, Hf_sv_GW, C and N_GW. Each energy is the difference of two self-consistent total energies, with and without the hole (ΔSCF). The hole is spherical and has no spin, and the rest of the core is frozen. The runs have no spin. The electron leaves the slab. Our own classical correction turns the thin slab, with a hole in every cell, into a thick solid with one hole. It treats the hole as a charge in a layered dielectric (after Komsa and Pasquarello, Phys. Rev. Lett. 110, 095505, 2013), whose permittivity is the slab's own answer to a field in r²SCAN. With a hole the bands' fillings are held, with few or no empty bands, so VASP's warnings of too few bands and of their order are expected. The energy is minimised until a step gains under 3 meV, or for at most 16 steps (twice, if those still gain over 30), in PBEsol from the ground state's orbitals, and then in each other functional from the last one's. That aims at the state which grows out of the ground state, though where the hole pulls an empty level down, electrons can drift into it. Charges are Bader's, from critic2, and count the hole's own. They're only a rough guide to a shift, since a hole makes its atom's basin swell, and the border between two atoms of one element moves easily. So a species' gain of Bader electrons overstates what the hole draws from the slab, most of all where its atom is bonded to the surface. A bond here is a distance within about 0.4 Å of the sum of two covalent radii.", "scale": "The calculation gives only differences, so each functional is made to match one measured line of each element, which no shift depends on: Hf 4f7/2 at 14.2 eV from the Fermi level in hafnium (as given by the X-Ray Data Booklet), with HSE06 made to match r²SCAN on HfCl4 gas instead; O 1s at 539.9 eV in H2O gas (as given by Ozaki et al., 2016); N 1s at 405.52 eV in NH3 gas (as given by Jana and Herbert, 2023); C 1s at 290.84 eV in CH4 gas (as given by Wang and Chong, 2025); Si 2p3/2 at 107.1 eV in SiH4 gas (our estimate from the 107.3 eV that Ozaki et al., 2016 give for Si 2p, which we take for the doublet's centre). ", "known_errors": "Our lab check was on OH, water and small molecules on oxides, half of them on TiO₂. r²SCAN missed 14 measured shifts between two lines of one element in one sample by 0.30 eV on average, or 11% of their mean size (HSE06 by 0.31 eV and PBEsol by 0.29 eV), and by 1.1 at most, and had the right sign in 14 of the 14 of 0.2 eV or more. It missed 4 distances between lines of unlike elements by 0.34 eV on average, or 0.16% (HSE06 by 0.26 eV and PBEsol by 0.53 eV), and by 0.5 at most. That met our own marks. It had no case like this one, with such a species on this sort of substrate, so these values' errors may be larger. A transition metal's own line in a compound is less sure: r²SCAN missed 6 measured shifts of Ti, Cr, Fe and Co between gases by 0.45 eV on average, or 18% (HSE06 by 0.30 eV). The scale of Hf is set in a metallic crystal, and carries over to other materials less well. On such scales r²SCAN's binding energies of gases were off from measurements by -0.1 to +0.1 eV for Sn, -1.2 to -0.3 eV for Ti, -1.1 to -0.3 eV for Cr, +0.3 to +0.4 eV for Fe and +0.2 to +0.9 eV for Co (at most 0.3%), and no other element was tested. A distance between such a line and another element's has that error too, and shifts between like compounds should be surer. On the molecules by which we chose the PAW files, r²SCAN's shifts differed on average from those of all-electron PySCF, whose whole core relaxes, by 0.04 eV for Hf (2%; 3 molecules; 0.25 eV in the final-state part alone), 0.03 eV for O (2%; 8 molecules; 0.05 eV in the final-state part alone), 0.04 eV for N (1%; 8 molecules; 0.02 eV in the final-state part alone), 0.05 eV for C (1%; 10 molecules; 0.03 eV in the final-state part alone) and 0.18 eV for Si (7%; 6 molecules; 0.11 eV in the final-state part alone). In tests on a few insulators and semiconductors, a line moved by 0.03 eV on average and 0.16 at most with the holes twice as far apart, at the same coverage (21 holes, in PBEsol); by 0.03 eV on average and 0.10 at most with a thicker slab (9 holes, in PBEsol); by 0.01 eV on average and 0.08 at most with a finer k-mesh (15 holes, in PBEsol); by 0.03 eV on average and 0.13 at most with a cutoff of 600 eV and exact projectors (9 holes, in r²SCAN). Between our thin slabs of one compound, the distance of the substrate's own lines from each other varies by up to about 0.4 eV (0.7 in SrTiO₃). No shift of a surface species from a free molecule was checked against measurements, and such a one also has the error of the face's vacuum level. The lines are for this coverage, and include the field of the species in the other cells. In three PBEsol tests outside metals, a quarter of the coverage moved a line by 0.14 to 0.37 eV, or 14 to 27% of the species' change to the vacuum level. A line also depends on its structure: bonds 0.02 Å shorter moved one molecule's Hf 4f by 0.22 eV.", "substrate": {"about": "Its own lines are of a hole on one atom near the clean slab's middle, which is only 4 Å under its outermost atoms, moved by their initial-state shifts to the mean of that element's atoms there.", "binding_energy_eV": {"Si 2p3/2": {"r²SCAN": 108.64, "HSE06": 108.69, "PBEsol": 108.4}, "O 1s": {"r²SCAN": 537.97, "HSE06": 537.95, "PBEsol": 537.94}}, "electronic_permittivity_in_the_slab's_middle_in_r²SCAN": 2.2, "change_of_the_vacuum_level_from_the_clean_face's_in_r²SCAN_eV": -0.28}, "lines": [{"line": "Hf 4f7/2", "atom": "Hf1", "which_is": "Hf in C6H17HfN2O, bonded to O and 2 N, and to 2 O of the surface", "atoms_like_it_with_itself": 1, "bond_lengths_ang": {"O": [2.01], "N": [2.01, 2.03], "surface O": [1.98, 2.56]}, "height_over_the_clean_face's_outermost_heavy_atom_ang": 1.4, "binding_energy_eV": {"r²SCAN": 21.15, "HSE06": 21.16, "PBEsol": 20.83}, "shifts": [{"from": "free Hf(NEtMe)4's Hf bonded to 4 N", "eV": {"r²SCAN": 1.01, "HSE06": 1.03, "PBEsol": 0.97}, "initial-state_part_in_r²SCAN_eV": 1.24, "final-state_part_in_r²SCAN_eV": -0.23}], "in_r²SCAN": {"bader_charge_without_and_with_the_hole_e": [2.47, 2.53], "species'_gain_of_bader_electrons_with_the_hole": 0.21, "correction_for_the_hole's_images_already_included_eV": 2.25}}, {"line": "O 1s", "atom": "O2", "which_is": "O in C6H17HfN2O, bonded to H and Hf", "atoms_like_it_with_itself": 1, "bond_lengths_ang": {"H": [0.96], "Hf": [2.01]}, "hydrogen_bonds": ["accepted from O, 1.66 Å from the H"], "height_over_the_clean_face's_outermost_heavy_atom_ang": 1.4, "binding_energy_eV": {"r²SCAN": 537.12, "HSE06": 537.1, "PBEsol": 537.13}, "shifts": [{"from": "the substrate's own line", "eV": {"r²SCAN": -0.86, "HSE06": -0.85, "PBEsol": -0.81}, "initial-state_part_in_r²SCAN_eV": -0.7, "final-state_part_in_r²SCAN_eV": -0.16}, {"from": "free H2O's O bonded to 2 H", "eV": {"r²SCAN": -2.78, "HSE06": -2.8, "PBEsol": -2.77}, "initial-state_part_in_r²SCAN_eV": -0.12, "final-state_part_in_r²SCAN_eV": -2.66}], "in_r²SCAN": {"bader_charge_without_and_with_the_hole_e": [-1.3, -0.78], "species'_gain_of_bader_electrons_with_the_hole": 0.13, "correction_for_the_hole's_images_already_included_eV": 2.21}}, {"line": "N 1s", "atom": "N3", "which_is": "N in C6H17HfN2O, bonded to 2 C and Hf", "atoms_like_it_with_itself": 2, "bond_lengths_ang": {"C": [1.45, 1.46], "Hf": [2.01]}, "height_over_the_clean_face's_outermost_heavy_atom_ang": 2.6, "binding_energy_eV": {"r²SCAN": 402.72, "HSE06": 402.76, "PBEsol": 402.9}, "shifts": [{"from": "free Hf(NEtMe)4's N bonded to 2 C and Hf", "eV": {"r²SCAN": -0.03, "HSE06": -0.06, "PBEsol": -0.04}, "initial-state_part_in_r²SCAN_eV": 0.38, "final-state_part_in_r²SCAN_eV": -0.41}], "in_r²SCAN": {"bader_charge_without_and_with_the_hole_e": [-1.28, -1.2], "species'_gain_of_bader_electrons_with_the_hole": 0.11, "range_of_the_like_atoms'_initial-state_shifts_from_this_one_eV": [0.0, 0.22], "correction_for_the_hole's_images_already_included_eV": 2.29}}, {"line": "C 1s", "atom": "C4", "which_is": "C in C6H17HfN2O, bonded to 2 H, N and C", "atoms_like_it_with_itself": 2, "bond_lengths_ang": {"H": [1.1, 1.1], "N": [1.46], "C": [1.53]}, "height_over_the_clean_face's_outermost_heavy_atom_ang": 2.0, "binding_energy_eV": {"r²SCAN": 290.58, "HSE06": 290.62, "PBEsol": 290.58}, "shifts": [{"from": "free Hf(NEtMe)4's C bonded to 2 H, N and C", "eV": {"r²SCAN": -0.24, "HSE06": -0.24, "PBEsol": -0.25}, "initial-state_part_in_r²SCAN_eV": 0.34, "final-state_part_in_r²SCAN_eV": -0.58}], "in_r²SCAN": {"bader_charge_without_and_with_the_hole_e": [0.38, -0.72], "species'_gain_of_bader_electrons_with_the_hole": 0.07, "range_of_the_like_atoms'_initial-state_shifts_from_this_one_eV": [0.0, 0.12], "correction_for_the_hole's_images_already_included_eV": 2.27}}, {"line": "C 1s", "atom": "C5", "which_is": "C in C6H17HfN2O, bonded to 3 H and N", "atoms_like_it_with_itself": 1, "bond_lengths_ang": {"H": [1.09, 1.1, 1.1], "N": [1.45]}, "height_over_the_clean_face's_outermost_heavy_atom_ang": 3.9, "binding_energy_eV": {"r²SCAN": 290.62, "HSE06": 290.64, "PBEsol": 290.6}, "shifts": [{"from": "free Hf(NEtMe)4's C bonded to 3 H and N (the mean of 4 such atoms, at 290.79 eV in r²SCAN, which lie from 290.73 to 290.92)", "eV": {"r²SCAN": -0.16, "HSE06": -0.17, "PBEsol": -0.16}, "initial-state_part_in_r²SCAN_eV": 0.17, "final-state_part_in_r²SCAN_eV": -0.33}], "in_r²SCAN": {"bader_charge_without_and_with_the_hole_e": [0.38, -0.74], "species'_gain_of_bader_electrons_with_the_hole": 0.09, "correction_for_the_hole's_images_already_included_eV": 2.4}}, {"line": "C 1s", "atom": "C6", "which_is": "C in C6H17HfN2O, bonded to 3 H and N", "atoms_like_it_with_itself": 1, "bond_lengths_ang": {"H": [1.1, 1.1, 1.1], "N": [1.45]}, "height_over_the_clean_face's_outermost_heavy_atom_ang": 3.1, "binding_energy_eV": {"r²SCAN": 291.07, "HSE06": 291.09, "PBEsol": 291.04}, "shifts": [{"from": "free Hf(NEtMe)4's C bonded to 3 H and N (the mean of 4 such atoms, at 290.79 eV in r²SCAN, which lie from 290.73 to 290.92)", "eV": {"r²SCAN": 0.28, "HSE06": 0.28, "PBEsol": 0.28}, "initial-state_part_in_r²SCAN_eV": 0.62, "final-state_part_in_r²SCAN_eV": -0.34}], "in_r²SCAN": {"bader_charge_without_and_with_the_hole_e": [0.35, -0.77], "species'_gain_of_bader_electrons_with_the_hole": 0.08, "correction_for_the_hole's_images_already_included_eV": 2.34}}, {"line": "C 1s", "atom": "C7", "which_is": "C in C6H17HfN2O, bonded to 3 H and C", "atoms_like_it_with_itself": 2, "bond_lengths_ang": {"H": [1.09, 1.09, 1.09], "C": [1.53]}, "height_over_the_clean_face's_outermost_heavy_atom_ang": 1.7, "binding_energy_eV": {"r²SCAN": 289.69, "HSE06": 289.7, "PBEsol": 289.68}, "shifts": [{"from": "free Hf(NEtMe)4's C bonded to 3 H and C", "eV": {"r²SCAN": -0.42, "HSE06": -0.42, "PBEsol": -0.42}, "initial-state_part_in_r²SCAN_eV": 0.18, "final-state_part_in_r²SCAN_eV": -0.6}], "in_r²SCAN": {"bader_charge_without_and_with_the_hole_e": [0.09, -1.04], "species'_gain_of_bader_electrons_with_the_hole": 0.05, "range_of_the_like_atoms'_initial-state_shifts_from_this_one_eV": [0.0, 0.25], "correction_for_the_hole's_images_already_included_eV": 2.24}}, {"line": "O 1s", "atom": "O8", "which_is": "surface O bonded to H and Si, and to Hf of the species", "atoms_like_it_with_itself": 1, "bond_lengths_ang": {"H": [0.97], "Si": [1.65], "species Hf": [2.56]}, "height_over_the_clean_face's_outermost_heavy_atom_ang": 0.0, "binding_energy_eV": {"r²SCAN": 538.95, "HSE06": 538.96, "PBEsol": 538.84}, "shifts": [{"from": "the substrate's own line", "eV": {"r²SCAN": 0.98, "HSE06": 1.0, "PBEsol": 0.9}, "initial-state_part_in_r²SCAN_eV": 0.81, "final-state_part_in_r²SCAN_eV": 0.17}], "in_r²SCAN": {"bader_charge_without_and_with_the_hole_e": [-1.48, null], "correction_for_the_hole's_images_already_included_eV": 2.11}}, {"line": "O 1s", "atom": "O9", "which_is": "surface O bonded to Si, and to Hf of the species", "atoms_like_it_with_itself": 1, "bond_lengths_ang": {"Si": [1.59], "species Hf": [1.98]}, "height_over_the_clean_face's_outermost_heavy_atom_ang": -0.3, "binding_energy_eV": {"r²SCAN": 536.4, "HSE06": 536.38, "PBEsol": 536.43}, "shifts": [{"from": "the substrate's own line", "eV": {"r²SCAN": -1.57, "HSE06": -1.57, "PBEsol": -1.51}, "initial-state_part_in_r²SCAN_eV": -0.94, "final-state_part_in_r²SCAN_eV": -0.63}], "in_r²SCAN": {"bader_charge_without_and_with_the_hole_e": [-1.49, -0.84], "correction_for_the_hole's_images_already_included_eV": 2.12}}], "agreement_of_the_functionals": {"shifts_whose_sign_they_agree_on": 9, "shifts_whose_sign_they_disagree_on": 0, "other_shifts_within_0.1_eV_of_zero_in_one_or_more": 1, "their_mean_span": "0.04 eV, or 4% of the shifts' mean size"}, "clean_face's_top_atoms'_binding_energies_in_r²SCAN_eV": ["O bonded to H and Si, 0.3 Å deep: 538.52", "O bonded to 2 Si, 1.3 Å deep: 538.13", "O bonded to 2 Si, 1.9 Å deep: 538.04", "O bonded to 2 Si, 2.9 Å deep: 537.98"], "structure": {"about": "In Å, with z along the outward normal. The atoms with lines are numbered, and the rest of the species and the slab's nearest atoms follow.", "cell_ang": [[12.857, 0.0, 0.0], [-2.052, 12.692, 0.0], [0.0, 0.0, 23.0]], "atoms": ["Hf1 0.00 0.00 0.00", "O2 0.41 1.97 0.02", "N3 -1.61 -0.01 1.20", "C4 -2.81 0.62 0.67", "C5 -1.81 -0.60 2.51", "C6 2.33 -0.84 1.76", "C7 -3.92 -0.36 0.29", "O8 2.19 0.03 -1.34", "O9 -0.92 -0.48 -1.68", "H -4.30 -0.89 1.16", "H -3.54 -1.10 -0.42", "H -4.76 0.17 -0.17", "H -2.53 1.19 -0.23", "H -3.19 1.37 1.38", "H -0.86 -0.98 2.89", "H -2.52 -1.44 2.50", "H -2.19 0.14 3.23", "C -0.16 -3.24 0.28", "C 0.95 -2.74 1.18", "N 1.18 -1.31 1.01", "H -0.33 -4.30 0.41", "H 0.10 -3.08 -0.77", "H -1.11 -2.72 0.48", "H 1.87 -3.29 0.95", "H 0.71 -2.96 2.23", "H 3.26 -1.34 1.44", "H 2.21 -1.02 2.84", "H 2.47 0.24 1.62", "H 1.24 2.34 -0.28", "H 2.55 -0.83 -1.10", "Si -1.22 -1.02 -3.15", "Si 2.56 0.68 -2.80", "H -0.78 2.83 -0.75", "H -3.77 2.82 -1.34", "O -1.51 3.24 -1.29", "O 1.26 1.55 -3.16", "O -0.39 -2.38 -3.39", "O -0.74 0.10 -4.24", "O 2.79 -0.49 -3.89", "O 3.85 1.64 -2.69", "O -2.77 -1.41 -3.42", "O 2.72 -3.49 -1.69", "O -5.30 -1.56 -2.70", "H 3.64 -3.51 -1.37", "O -1.57 -4.72 -2.71", "O -4.68 2.83 -1.66", "Si -0.51 -3.96 -3.67", "O 0.96 -4.57 -3.39", "O -4.11 0.78 -3.27", "Si -4.23 -0.78 -3.65", "Si 0.04 1.51 -4.25", "Si 2.50 -4.16 -3.16", "Si -4.92 2.17 -3.13"]}, "run_times": ["the ground state of a slab in VASP, in PBEsol and then r²SCAN and then HSE06, with its answer to a field (138 atoms): 3,347 s on 16 vCPUs (AMD EPYC).", "a core hole of a slab in VASP, in PBEsol and then r²SCAN and then HSE06, 9 runs (138 atoms): 733 to 1,307 s each on 16 vCPUs (AMD EPYC, Intel Xeon)."]}